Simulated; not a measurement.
{"formula": "Ti2Ta2Nb5", "space_group": "P-1", "property": "electric field gradients and quadrupole couplings", "method": {"name": "r²SCAN", "program": "dft", "known_error": "In our tests on 74 crystals, 83 quadrupole couplings of various elements lay typically 10% from the measured ones, and within 25% four times in five, though small ones can be far off."}, "notes": ["The gradients are for atoms at rest. Vzz is the tensor's principal value of largest size. A coupling is the size of eQVzz/h, for the isotope's tabulated quadrupole moment Q (Stone, IAEA, INDC(NDS)-0833, 2021). A site's number counts its element's sites in the structure's order.", "Spin–orbit coupling is left out, which can move the gradients at and beside Ta. In our tests it moved some heavy elements' by next to nothing, and Bi's in Bi₂Se₃ by over half."], "caution": "Some of these results are doubtful; see the notes after them.", "structure": {"cell": {"a": 2.846, "b": 7.198, "c": 8.042, "alpha": 79.37, "beta": 89.46, "gamma": 81.97}, "sites": [["Ti", "2i", 0.2986, 0.9997, 0.6678], ["Ta", "2i", 0.4261, 0.6726, 0.2238], ["Nb", "1a", 0, 0, 0], ["Nb", "2i", 0.0943, 0.6648, 0.5573], ["Nb", "2i", 0.1964, 0.3336, 0.1128]], "relaxed_in": "r²SCAN", "starting_structure": "a calculated one from the Alexandria database"}, "values": {"sites": {"Ti": {"Vzz_1e21_V_per_m2": 1.0, "asymmetry": 0.98, "isotope": "49Ti", "quadrupole_coupling_size_MHz": 5.96, "highest_NQR_line_MHz": 1.15}, "Ta": {"Vzz_1e21_V_per_m2": -5.28, "asymmetry": 0.47, "isotope": "181Ta", "quadrupole_coupling_size_MHz": 405, "highest_NQR_line_MHz": 84.8}, "Nb1": {"Vzz_1e21_V_per_m2": 2.94, "asymmetry": 0.66, "Vzz_axis": "towards a neighbouring Ti", "isotope": "93Nb", "quadrupole_coupling_size_MHz": 22.8, "highest_NQR_line_MHz": 3.66}, "Nb2": {"Vzz_1e21_V_per_m2": 1.15, "asymmetry": 0.74, "Vzz_axis": "at 40° to its shortest bond (to Nb)", "isotope": "93Nb", "quadrupole_coupling_size_MHz": 8.92, "highest_NQR_line_MHz": 1.42}, "Nb3": {"Vzz_1e21_V_per_m2": -2.33, "asymmetry": 0.38, "Vzz_axis": "at 46° to its shortest bond (to Nb)", "isotope": "93Nb", "quadrupole_coupling_size_MHz": 18.0, "highest_NQR_line_MHz": 2.97}}}, "ground_state": {"method": "r²SCAN", "program": "dft", "energy_above_hull_meV_per_atom": 24, "magnetic_order": "none"}, "notes_on_the_results": {"notes": ["By Löwdin's projections, Nb1's d orbitals hold 4.49 electrons, and dxy + dx²−y² − (dxz + dyz)/2 − dz² is 0.00, with z along the axis of Vzz; Nb2's d orbitals hold 4.48 electrons, and dxy + dx²−y² − (dxz + dyz)/2 − dz² is −0.02, with z along the axis of Vzz; Nb3's d orbitals hold 4.43 electrons, and dxy + dx²−y² − (dxz + dyz)/2 − dz² is 0.00, with z along the axis of Vzz. These counts move charge from anions to cations, so they compare only between sites with like neighbours, and to about 0.03 electron. A positive imbalance makes Vzz more positive, but uneven p orbitals, which aren't counted, often outweigh it.", "At Ti and Ta, a coarser mesh of k-points may change the gradient by up to a quarter, or by 0.04 × 10²¹ V/m² where it is small.", "Where the asymmetry is near 1, Vzz's sign and axis say little."]}, "run_times": {"this_property": ["r²SCAN single point with electric field gradients, 2 runs (9 atoms): 29 s (1,232 k-points) and 61 s (2,610 k-points) on 16 vCPUs (AMD EPYC).", "r²SCAN single point (9 atoms, 540 k-points): 25 s on 16 vCPUs (AMD EPYC).", "Together these used 31 vCPU-minutes."]}}